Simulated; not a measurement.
{"formula": "VCuZn", "space_group": "Cmme", "property": "plasma frequency and Fermi velocity", "method": {"name": "r²SCAN", "program": "The DFT code and BoltzTraP2 26.3.1", "known_error": "In our tests on 28 metals, its plasma frequencies missed the measured ones by 13% in the median and were mostly too high, most of all in the magnets Fe and FeSn, at 1.7 and 2.6 times the measured."}, "notes": ["BoltzTraP2 interpolated the bands from 3177 irreducible k-points. The sums over the Fermi surface are at 300 K, without spin–orbit coupling. The plasma frequency is Drude's, unscreened. All electrons are taken to have one mean free path λ, which isn't calculated. Correlations that make electrons heavier are left out."], "structure": {"cell": {"a": 3.228, "b": 3.899, "c": 12.196}, "sites": [["V", "4g", 0, 0.25, 0.0837], ["Cu", "4g", 0, 0.25, 0.7494], ["Zn", "4g", 0, 0.25, 0.411]], "relaxed_in": "r²SCAN", "starting_structure": "a calculated one from the Alexandria database"}, "values": {"plasma_frequency_eV": 5.82, "rms_fermi_velocity_1e5_m_per_s": 5.36, "resistivity_times_mean_free_path_1e-16_ohm_m2": 8.82, "lowest_plasma_frequency_eV": 4.34, "highest_plasma_frequency_eV": 6.62, "resistivity_times_mean_free_path_along_best_axis_1e-16_ohm_m2": 6.8, "resistivity_times_mean_free_path_along_worst_axis_1e-16_ohm_m2": 16.0}, "ground_state": {"method": "r²SCAN", "program": "dft", "energy_above_hull_meV_per_atom": 67, "magnetic_order": "none"}, "notes_on_the_results": {"notes": ["The plasma frequency is 6.62 eV along a, 6.25 along b and 4.34 along c, with a root mean square of 5.82. On their own k-mesh, these sums have 0.58 states per eV and atom at the Fermi level.", "The resistivity times λ is 6.80 × 10⁻¹⁶ Ω m² along a, 7.64 along b and 16.0 along c, with a harmonic mean of 8.82."]}, "run_times": {"this_property": ["r²SCAN single point with band energies, 4 runs (6 atoms, 576 k-points): from 20 s (bands at 182 k-points) to 26 s (bands at 320 k-points) on 4 vCPUs (AMD EPYC), summing to 97 s.", "r²SCAN single point with band energies, 4 runs (6 atoms, 576 k-points): from 9 s (bands at 464 k-points) to 16 s (bands at 1,588 k-points) on 16 vCPUs (AMD EPYC), summing to 54 s.", "BoltzTraP2, band interpolation and Boltzmann transport, 3 runs (6 atoms, 6 bands): from 12 s (182 irreducible k-points) to 25 s (1,203 irreducible k-points) on 4 vCPUs (AMD EPYC), summing to 51 s.", "BoltzTraP2, band interpolation and Boltzmann transport (6 atoms, 6 bands, 3,177 irreducible k-points): 81 s on 32 vCPUs (AMD EPYC).", "Together these used 67 vCPU-minutes."]}}